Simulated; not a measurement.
{"formula": "La4Zr3O12", "space_group": "P-1", "property": "Seebeck coefficient against doping and temperature", "of": {"carriers": "electrons"}, "method": {"name": "Boltzmann equation at a constant relaxation time, on HSE06's bands with spin–orbit coupling, as our own script fitted them to its levels and r²SCAN's", "program": "The DFT code and BoltzTraP2 26.3.1"}, "notes": ["BoltzTraP2 interpolated the bands from 319 k-points that symmetry leaves distinct, and misses further points near the edges by about 1 meV.", "Each mass is that of one parabolic band with as many electrons and the same conductivity or Seebeck coefficient.", "While one sign of carrier conducts, the coefficient depends on how the relaxation time changes with energy, and not on its length. The second set of values has scattering in proportion to the density of states, which in doped crystals missed measurements by more, nearly always falling short, and sometimes had the wrong sign.", "The highest power factor is sought among the dopings of 10¹⁷ to 10²¹ per cm³ that give the coefficient the carriers' own sign, and leave the Fermi level within 0.5 eV of the gap.", "Doping only moves the Fermi level in the static crystal's bands, which is crude at 10²¹ per cm³. Phonon drag and polarons are left out, and whether the crystal can be so doped or so heated isn't calculated.", "The remaining notes are on the crystal's structure and ground state.", "The gap in r²SCAN is typically 20 to 30% too narrow, by our tests."], "caution": "Some of these results are doubtful; see the notes after them.", "values": {"net_doping_per_cm3": [1e+18, 1e+19, 1e+20, 1e+21], "seebeck_coefficient_microvolt_per_K": {"300 K": [-610, -412, -217, -58], "600 K": [-680, -482, -284, -100], "900 K": [-716, -518, -320, -126]}, "seebeck_coefficient_with_scattering_by_density_of_states_microvolt_per_K": {"300 K": [-568, -372, -187, -22], "600 K": [-642, -444, -247, -57], "900 K": [-679, -480, -282, -86]}, "seebeck_coefficient_by_axis_microvolt_per_K": {"best conducting": {"300 K": [-610, -412, -217, -55], "600 K": [-677, -479, -281, -94], "900 K": [-712, -514, -316, -120]}, "second": {"300 K": [-610, -412, -217, -54], "600 K": [-676, -478, -280, -92], "900 K": [-710, -512, -313, -116]}, "third": {"300 K": [-594, -398, -215, -161], "600 K": [-770, -572, -381, -201], "900 K": [-810, -611, -413, -207]}}, "conductivity_over_relaxation_time_1e18_per_ohm_m_s": {"300 K": [0.018, 0.18, 1.7, 14], "600 K": [0.015, 0.15, 1.5, 12], "900 K": [0.012, 0.12, 1.2, 10]}, "conductivity_over_relaxation_time_by_axis_1e18_per_ohm_m_s": {"best conducting": {"300 K": [0.031, 0.31, 3.0, 24], "600 K": [0.026, 0.26, 2.6, 21], "900 K": [0.021, 0.21, 2.1, 17]}, "second": {"300 K": [0.021, 0.21, 2.0, 16], "600 K": [0.017, 0.17, 1.7, 14], "900 K": [0.014, 0.14, 1.4, 11]}, "third": {"300 K": [0.0013, 0.013, 0.12, 1.5], "600 K": [0.0015, 0.015, 0.15, 2.2], "900 K": [0.0019, 0.02, 0.2, 2.4]}}, "fermi_level_above_the_conduction_band_bottom_eV": {"300 K": [-0.12, -0.06, 0.01, 0.14], "600 K": [-0.29, -0.18, -0.05, 0.12], "900 K": [-0.49, -0.31, -0.13, 0.09]}, "conductivity_mass_in_electron_masses": {"300 K": [1.6, 1.6, 1.6, 2.0], "600 K": [1.9, 1.9, 1.9, 2.3], "900 K": [2.3, 2.3, 2.3, 2.8]}, "seebeck_mass_in_electron_masses": {"300 K": [2.5, 2.5, 2.4, 2.0], "600 K": [2.1, 2.1, 2.1, 1.8], "900 K": [1.9, 1.9, 1.8, 1.6]}, "highest_power_factor_over_relaxation_time_1e10_W_per_m_K2_s": {"300 K": 8.7, "600 K": 16, "900 K": 19}, "doping_at_that_power_factor_per_cm3": {"300 K": 2e+20, "600 K": 4e+20, "900 K": 5e+20}, "seebeck_coefficient_at_that_power_factor_microvolt_per_K": {"300 K": -166, "600 K": -173, "900 K": -186}, "gap_of_these_bands_eV": 5.46}, "structure": {"cell": {"a": 6.545, "b": 6.63, "c": 6.856, "alpha": 99.53, "beta": 97.07, "gamma": 100.71}, "sites": [["La", "2i", 0.2941, 0.1359, 0.6011], ["La", "2i", 0.3801, 0.701, 0.871], ["Zr", "1a", 0, 0, 0], ["Zr", "2i", 0.1546, 0.5958, 0.3372], ["O", "2i", 0.006, 0.3111, 0.1427], ["O", "2i", 0.0803, 0.8875, 0.2807], ["O", "2i", 0.1611, 0.4363, 0.5769], ["O", "2i", 0.3059, 0.0599, 0.9381], ["O", "2i", 0.3943, 0.8055, 0.5568], ["O", "2i", 0.4108, 0.5848, 0.1891]], "relaxed_in": "r²SCAN", "starting_structure": "a guess, made by putting other elements into another crystal's structure, and relaxing or resizing it with learned potentials"}, "ground_state": {"method": "r²SCAN", "program": "dft", "energy_above_hull_meV_per_atom": 41, "magnetic_order": "none"}, "notes_on_the_results": {"notes": ["The bands are r²SCAN's, corrected by a fit to HSE06's own levels at 40 k-points. Near the edges the fit misses a point that is left out of it by about 4 meV, on average.", "The bands have a gap of 5.46 eV, against a gap of 4.37 eV in r²SCAN with spin–orbit coupling. HSE06 places f bands only roughly, so these results would be unreliable if the narrow f bands of La lay near a band edge, which this calculation doesn't tell.", "Within 0.3 eV of their bottom, the conduction bands have minima at Γ (one valley) and at the zone-boundary point k = (0.5, −0.5, 0.5) (one valley, 0.14 eV higher). Here k is in the reciprocal axes of the conventional cell. Valleys with a barrier of under 15 meV between them count as one.", "The values without an axis are for grains of all orientations side by side. In so low a symmetry the axes are the conductivity's principal ones, which are found anew at each doping and temperature. It can conduct under 5% as well along the third as it does at best, so the coefficient there is of little use.", "The remaining notes are on the crystal's structure and ground state.", "Learned potentials relaxed some other structures of this formula and put them higher, and DFT didn't calculate them, so one may still be lower."], "on_the_method": {"known_error": "In our only tests with gaps over 1 eV in r²SCAN, on three oxides and TiCoSb, whose gaps reach 2.2 eV, it fell short of all 14 measured coefficients, typically by a third."}}, "run_times": {"this_property": ["r²SCAN+SOC single point with band energies, 7 runs (19 atoms, 36 k-points): from 22 s (bands at 10 k-points) to 74 s (bands at 69 k-points) on 16 vCPUs, summing to 5.6 min.", "Gaussian-process model of a hybrid's correction to the bands, 3 runs: 4 to 6 s each on 4 vCPUs (Intel Xeon), summing to 14 s.", "HSE06+SOC single point with band energies, 3 runs (19 atoms, 18 k-points, light settings): from 1.9 min (bands at 9 k-points) to 2.4 min (bands at 12 k-points) on 32 vCPUs (AMD EPYC), summing to 6.2 min.", "BoltzTraP2, band interpolation and Boltzmann transport (19 atoms, 21 bands, 319 irreducible k-points): 6 s on 4 vCPUs (Intel Xeon).", "BoltzTraP2, band interpolation and search for valleys (19 atoms, 21 bands, 319 irreducible k-points): 2 s on 4 vCPUs (Intel Xeon).", "Together these used 4.8 vCPU-hours."]}}